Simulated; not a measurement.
{"formula": "AgCu2F8", "space_group": "I222", "property": "magnetic ground state among collinear orders", "method": {"name": "r²SCAN", "program": "dft", "known_error": "On insulators without a U in our tests, it told rightly whether a magnet has a net moment or is an antiferromagnet in 124 of 135, missed measured ordered moments by 0.4 μB on average, and gave an order to 9 of 22 that really have none. Its competing phases and elements may have used any of our builds. Put on one zero, their energies agreed within 0.13 meV per atom in nine of ten, but about one magnetic run in fifty ended in another state."}, "notes": ["The moments are spins alone, and a site's is that within a sphere whose radius is about 0.4 of its atom's shortest bond.", "A label such as F2 counts that element's sites, in the structure's order."], "caution": "Some of these results are doubtful; see the notes after them.", "structure": {"cell": {"a": 5.2, "b": 5.205, "c": 10.534}, "sites": [["Ag", "2a", 0, 0, 0], ["Cu", "4j", 0, 0.5, 0.2707], ["F", "8k", 0.1743, 0.3301, 0.8447], ["F", "8k", 0.1858, 0.3451, 0.6111]], "relaxed_in": "r²SCAN", "starting_structure": "a calculated one from the Alexandria database"}, "values": {"magnetic_order": "ferromagnetic", "kind_of_order_is_decided_in_this_method": false, "net_moment_μB_per_formula_unit": 1.0, "magnetisation_T": 0.082, "site_moments_μB": {"Ag": 0.54, "F2": 0.09}, "list_of_orders_from_another_structure_or_filling": [{"order": "parallel spins", "energy_meV_per_magnetic_atom": 0}, {"order": "spins opposed in half of the Ag–Ag pairs at 5.20 Å and half at 6.42 Å", "energy_meV_per_magnetic_atom": 17.9}, {"order": "spins opposed in none of the Ag–Ag pairs at 5.20 Å and all at 6.42 Å", "energy_meV_per_magnetic_atom": 27}, {"order": "spins opposed in all of the Ag–Ag pairs at 5.20 Å and half at 6.42 Å", "energy_meV_per_magnetic_atom": 31}]}, "ground_state": {"method": "r²SCAN", "program": "dft", "energy_above_hull_meV_per_atom": 132}, "notes_on_the_results": {"notes": ["By their coarse meshes of k-points, the list's energies can be several meV off.", "The runs in the list of orders had another structure, spin state or filling of the orbitals than the ground state, so their energies don't measure the coupling of its spins.", "The crystal's relaxation began in space group I422 with 11 atoms in the primitive cell, and didn't keep that symmetry.", "Another structure of this formula, one built by analogy with a form of AgAu₂F₈, in space group P2_1/c, lies 25 meV per atom below the crystal.", "The magnetic order is undecided, since the lowest states are too close to rank with confidence. One of them has opposed spins and no net moment, and the values are for another.", "This is the lowest state found from 22 collinear starts. The list's distances and energies, per Ag, are from rougher runs with fewer k-points, on one structure from earlier in the search, far from the final one. With the two compared states relaxed and with the full k-points, the best other state lies 0.7 meV per Ag higher. The gap depends on the order: in r²SCAN and on the same k-points, another state, with opposed spins and no net moment, has a gap that is 0.11 eV wider.", "Parallel spins gain 128 meV per Ag on leaving the crystal's symmetry, under which the electrons share a degenerate level's orbitals equally. That comes from filling some of those orbitals rather than others, together with the distortion, and mostly from the filling if the atoms hardly move.", "Without a U, the gap in r²SCAN of a compound with moments on an open d shell can be several times too narrow."]}}